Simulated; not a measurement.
{"formula": "Fe10O9F11", "space_group": "P1", "property": "orbital make-up of the electronic states", "method": {"name": "r²SCAN+U (U = 2.5 eV on Fe), with Löwdin's projections of the states", "program": "our DFT code", "known_error": "In our tests on eleven compounds of Cr to Ni, VASP's U, which acts on other orbitals than our DFT code's, gave the d states 1 to 9 points more of the valence edge, in one made the lowest empty state another band's, and moved the d states' centre up by up to 0.4 eV and the anion's p down by up to 0.6 in the five where those were compared, while another choice of orbitals often changes a share by 10 to 60% of itself."}, "notes": ["Our DFT code projects the states on free atoms' orbitals, made orthogonal by Löwdin's method, and our own script averages over energy, so counts and shares are approximate.", "A shell's centre is the mean energy of the middle 80% of its filled states, over all its element's atoms, and its marks are the means around their 10% and 90% points. Its count includes its share of the bonds, so a formally empty shell has one too.", "What a shell has below the lowest energy that is counted, as in the 2s bands of N, O and F, is left out, so its count can be short.", "Energies are from the valence-band top, and states are counted down to −12 eV. A shell may have gaps between its marks, so its centre is a mean and needn't be a level. Weight in a distant band can pull a mark far out, and the centre too.", "The U lowers the filled states of the shell that it acts on and raises the empty ones, so these figures depend on its size.", "The shares of the highest filled and the lowest empty state are means over any states that are degenerate with them. Those within 0.3 eV can differ, since a flatter band nearby can outweigh that state.", "The rest of the states lies in shells that aren't named, such as most elements' outer s, or in no orbital, as between the atoms. Most metals' empty p shells aren't projected on, so their neighbours' counts and shares take in part of that weight.", "The remaining notes are on the crystal's structure and ground state.", "In our tests on five chlorides and bromides, the gap in r²SCAN with a U was up to 1.5 eV too narrow. We have tested no fluoride, whose gap may be several eV too narrow.", "r²SCAN+U can choose the wrong magnetic order, or give one to a crystal that really has none."], "caution": "The crystal's structure or ground state is in some doubt; see the notes after the results.", "values": {"filled_shells": {"Fe 3d": {"electrons_per_atom": 5.7, "centre_eV": -6.53, "lower_mark_eV": -8.5, "upper_mark_eV": -2.4}, "O 2p": {"electrons_per_atom": 5.2, "centre_eV": -3.68, "lower_mark_eV": -7.2, "upper_mark_eV": -1.8}, "F 2p": {"electrons_per_atom": 5.7, "centre_eV": -5.67, "lower_mark_eV": -7.9, "upper_mark_eV": -3.8}}, "shares_within_0.3_eV_of_the_valence_band_top_percent": {"Fe 3d": 96, "F 2p": 3, "O 2p": 1, "the rest": 1}, "shares_within_0.3_eV_of_the_conduction_band_bottom_percent": {"Fe 3d": 92, "O 2p": 5, "F 2p": 2, "the rest": 1}, "shares_of_the_highest_filled_state_percent": {"Fe 3d": 95, "F 2p": 3, "the rest": 1}, "shares_of_the_lowest_empty_state_percent": {"Fe 3d": 93, "O 2p": 3, "F 2p": 2, "the rest": 2}, "other_spins_edge_below_the_valence_band_top_eV": 0.89, "other_spins_edge_above_the_conduction_band_bottom_eV": 0.05, "top_and_bottom_have_opposite_spins": false}, "structure": {"cell": {"a": 4.664, "b": 4.687, "c": 15.292, "alpha": 90.35, "beta": 90.36, "gamma": 91.61}, "sites": [["Fe", "1a", 0, 0, 0], ["Fe", "1a", -0.0001, 0.0018, 0.8035], ["Fe", "1a", 0.4117, 0.5091, 0.1038], ["Fe", "1a", 0.4124, 0.502, 0.9019], ["Fe", "1a", 0.416, 0.5151, 0.7006], ["Fe", "1a", 0.4393, 0.4749, 0.31], ["Fe", "1a", 0.4655, 0.5005, 0.4948], ["Fe", "1a", 0.9204, 0.9457, 0.6096], ["Fe", "1a", 0.9484, -0.0084, 0.4024], ["Fe", "1a", 0.9899, 0.0144, 0.195], ["O", "1a", 0.1392, 0.7971, 0.7039], ["O", "1a", 0.1532, 0.81, 0.1002], ["O", "1a", 0.1547, 0.8054, 0.9017], ["O", "1a", 0.251, 0.2904, 0.4048], ["O", "1a", 0.262, 0.3104, 0.0022], ["O", "1a", 0.2621, 0.3105, 0.2024], ["O", "1a", 0.2629, 0.3083, 0.8008], ["O", "1a", 0.6304, 0.6693, 0.6036], ["O", "1a", 0.6519, 0.6863, 0.4], ["F", "1a", 0.1444, 0.7817, 0.5118], ["F", "1a", 0.1604, 0.7973, 0.293], ["F", "1a", 0.2274, 0.2798, 0.6036], ["F", "1a", 0.656, 0.7068, 0.0013], ["F", "1a", 0.6523, 0.7051, 0.803], ["F", "1a", 0.6627, 0.7065, 0.1989], ["F", "1a", 0.7399, 0.179, 0.5137], ["F", "1a", 0.7439, 0.1874, 0.705], ["F", "1a", 0.7581, 0.2051, 0.0992], ["F", "1a", 0.7545, 0.1939, 0.291], ["F", "1a", 0.76, 0.2017, 0.9016]], "relaxed_in": "r²SCAN+U (U = 2.5 eV on Fe)", "starting_structure": "a calculated one from the Materials Project"}, "ground_state": {"method": "r²SCAN+U", "program": "our DFT code", "energy_above_hull_meV_per_atom": 23, "magnetic_order": "ferrimagnetic"}, "notes_on_the_results": {"notes": ["The remaining notes are on the crystal's structure and ground state.", "The electrons with a U may settle in several states, and this is the lowest that a search found in this cell."]}, "run_times": {"this_property": ["Our DFT code, r²SCAN+U single point with density of states (30 atoms, 108 k-points, 576-point k-mesh for the density of states, spin-polarised): 14 min on 16 vCPUs (Intel Xeon)."]}}